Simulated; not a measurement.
{"title": "Selective deposition: RuO₄ [ruthenium tetroxide] on a layer of the inhibitor CF₃COOH [trifluoroacetic acid] on amorphous Si₃N₄ with 4.3 NH₂ and 4.3 NH per nm²", "layer": {"each_molecule_binds_by": "CF₃COOH + NH₂* → C₂O₂F₃* + NH₃", "molecules_in_the_full_cell": 4, "molecules_per_nm2": 3.4, "note": "The layer is taken as given here, whether or not it would form and last at a process's temperature."}, "notation": "A star marks what is bound to the surface, and an inhibitor's group is written as its formula in square brackets.", "series": [{"series": "Selective deposition: RuO₄ [ruthenium tetroxide] on a layer of CF₃COOH [trifluoroacetic acid] on each surface", "what_changes": "the surface"}, {"series": "Selective deposition: each precursor on a layer of CF₃COOH [trifluoroacetic acid] on amorphous Si₃N₄ with 4.3 NH₂ and 4.3 NH per nm²", "what_changes": "the precursor"}, {"series": "Selective deposition: RuO₄ [ruthenium tetroxide] on a layer of each inhibitor on amorphous Si₃N₄ with 4.3 NH₂ and 4.3 NH per nm²", "what_changes": "the inhibitor"}], "method": {"slab": "The slab was cut from a glass that learned NEP potentials quenched from the melt, and that r²SCAN+rVV10 relaxed to zero stress. Its lower part is held, and the cut bonds there are capped with H. The learned PET-MAD-S 1.6 annealed both the glass and the slab's top, and r²SCAN+rVV10 then chose among several forms. Learned potentials proposed the layer's packing. For this record DFT relaxed all but the 39 held atoms of the slab's 121 (Si₃₁C₈H₂₀N₄₂O₈F₁₂), in a periodic cell of 10.73 by 10.87 Å at 87° (1.16 nm²) that is 25 Å high. Those atoms and that height are the full layer's.", "dft": "Plane-wave PAW DFT, with a cutoff of 570 eV (around which the plane waves fade out), the Γ point alone, Gaussian smearing of 0.01 eV and a dipole correction. Each gas is one molecule in a box, at the same cutoff. Structures were converged on r²SCAN+rVV10's own forces, to 0.05 eV/Å, or at worst 0.1, unless a doubt says otherwise, by our optimiser, in which a learned potential only chooses the next point. Each energy is then a single point with a search for lower electronic states, magnetic ones included. The values in HSE06-D3(BJ), optB88-vdW and rev-vdW-DF2 are such single points on r²SCAN+rVV10's structures, and not those methods' own minima or saddles.", "search": "The structures were proposed by the potential PET-MAD (PET-MAD-S 1.6, learned from r²SCAN without spin), with D3(BJ) added. For binding, the whole precursor was dropped on the layer from up to 32 starts, and the lowest were briefly annealed with the layer. A reaction's own start counts as bound too, unless the potential's way in to it has a hump that would hinder it. A lower start behind such a hump is noted, or listed as a reaction if it binds by over 1.8 eV. Each search's energies count from the lowest, in DFT, of a few forms of the layer alone, among them any lower one that it had itself made. These reactions were searched, unless a note says otherwise: the sort that is fastest on the clean face and up to two others, at the roomiest places that the layer leaves, and the likeliest of a few sorts of attack on the inhibitor. For each, the precursor was lowered into the layer from up to 32 starts, held with its bonds half made, and annealed. The lowest structures were climbed to saddles, or scanned along those bonds. Where the top was low, the precursor was also drawn back out by stages, to look for a higher point on its way in. DFT then converged the best path's top and its products, but didn't follow the path between them. A saddle has a negative curvature in DFT along the reacting bonds, and may have soft unstable motions besides. Where none was reached, the top is a structure that springs held, without the springs' energy, which can lie above or below the true saddle. Where the way in has a top too, the values are for the one whose free energy at 500 K is estimated to be higher, and each rate takes whichever is higher by its own method and temperature. A second learned potential also annealed some of the best structures, and its structure is used where DFT found that clearly lower. A lower pose or path, or another reaction altogether, may exist.", "states": "All of these are r²SCAN+rVV10's, unless a key names another method. An atom's number is its place in the cell, and a bonded neighbour is any atom within about 1.3 times the sum of the covalent radii, which at a saddle can be a mere contact. Energies count from the surface before the step, with any arriving gas far away. A slab's gap and edges are those of the whole thin slab at its k-points, surface states and underside included, so they aren't the material's own. The dipole is the whole cell's, and is positive where its positive end is on top. The room above a site is the mean distance to the inhibitors' nearest heavy atom from points 1.5, 3 and 4.5 Å above it, each counted up to 6 Å.", "rates": "Rates are by transition-state theory, from each named method's energies on r²SCAN+rVV10's structures, with a value for each temperature. The spread is the range of the methods' logarithms. rev-vdW-DF2 and optB88-vdW are close kin, so their agreement shows little. Gases are ideal, with their translation, rigid rotation, symmetry number and spin. Estimated vibrations come from a rule of ours, which turns a gas's rigid motions into soft vibrations and is fitted to calculated ones, so their prefactors are only typical ones. On 919 calculated states, most of them outside that fit, it misses the free energy's thermal part by 12% on average (about 13-fold in a rate at 280 °C), and by far more with bulky ligands, so it's shifted to match a like calculated state where there is one. Every site is taken to cover 0.2 nm², to match the calculated one, to ignore its neighbours and to trap each molecule that strikes it while it's empty. Desorption follows from that by detailed balance. “At once” marks a constant over kT/h, about 10¹³ s⁻¹, where this theory fails and no spread is given. A reaction's rate is how fast an unreacted site is converted for good, if that were its only reaction. A product can fall back until its by-product leaves, or until a further step uses it up, which is assumed to take a second. Only the time that a site spends unreacted is counted, so a rate can exceed that step's. The rate includes the wait for a molecule, so it can't exceed the collisions, and methods that all reach that limit may still differ on the barrier. Tunnelling, other conformers and a weakly bound molecule's free gliding are left out, so the spread isn't the whole error. These are single steps on an ideal face, and not rates of growth."}, "known_errors": ["A second check judged r²SCAN+rVV10's mean errors by pass marks that we fixed beforehand. Its measurements are mostly of small molecules, and its desorptions mostly of weakly bound ones, near 200 K. The 55 free-energy barriers to desorption from metals were 22% off, mostly too high, which passes, but is no better than guessing one value for all (rev-vdW-DF2 was 30% off, mostly too low, and misses). Without Au and Ag r²SCAN+rVV10's error is 32%, which would miss. The 31 on bare oxides and graphite were 18% off, which passes (rev-vdW-DF2 was 29% off, and misses). The 20 prefactors of desorption were 1.5 decades off, mostly too high, which only just passes, but is no better than guessing one value for all. The 16 free-energy barriers to a first reaction on metals were 26% off, mostly too low, which misses (rev-vdW-DF2 was 26% off, mostly too low, and misses). The 14 free-energy barriers to a layer's decomposition on metals were 51% off, mostly too high, which misses, and is no better than guessing one value for all (rev-vdW-DF2 was 50% off, and misses). The worst was four times too high, in a perfect layer that left its fragments no free site, and 3 more layers gave no value. The 10 chances that a precursor reacts at a collision were 4.2 decades off, too high in 8, which misses, and is no better than guessing one value for all (rev-vdW-DF2 was 4.0 decades off, too high in 8, and misses). About half of those references are our estimates from the dose that saturates a face, whereas the calculation is for its best site. The 12 chances that H₂ or CH₄ reacts at a collision with a metal were 1.6 decades off, too high in 12, which passes (rev-vdW-DF2 was 1.0 decades off, too high in 10, and passes). The 43 full layers' densities were 27% off, which misses. On metals the outcome was right for 42 of 43 molecules that react on heating, and 18 of 27 that leave whole, which misses. Another 5 of its slowest cases hadn't ended. No rate was checked for a precursor of Mo, Ru or Hf, on a native oxide, or for any precursor on a layer.", "The layer is one packing in a small periodic cell, on an ideal slab, and a missing molecule repeats in every cell. A real layer has a range of gaps, and boundaries and dirt, and can spread aside to make room. A co-reactant can also change it, as by hydrolysing a silane's remaining ligands. So these numbers don't say whether a real film grows. No barrier in a layer has been checked against a measurement.", "Forty cases on layers were searched again, from another seed and with twice the effort. In r²SCAN+rVV10, 76 bound states moved by 0.06 eV on average (5% of the binding), and three were lower by 0.2 to 0.9 eV. 126 reactions' tops moved by 0.15 eV (13% of their mean distance from the gas's level): 12 were lower by 0.2 to 1.3 eV, and 14 higher by 0.2 to 1.0. Both searches share their potentials and their rules for sites, and can miss the same path.", "Outside the rates, energies are electronic ones, extrapolated to no smearing, with no zero-point, thermal or entropy terms and no spin–orbit coupling. They hold for this slab and coverage, and the slab's size wasn't varied for this case.", "These are calculated steps on ideal slabs, and no forecast of whether or where a film grows, even where the methods agree. A rule that we built on such steps called 22 of 50 published cases of selective deposition rightly (44%), where always saying “no selectivity” gets 25.", "The Si₃N₄ slab isn't in its lowest form. The values here count from the slab as it was prepared, unless they say otherwise."], "doubts": ["This is one patch of 1.2 nm² of one glass, whose sites differ from each other and from other patches'. Its top has tetrahedra that share an edge, which may be unusually reactive."], "on_the_full_layer": {"doubts": ["Some of these results are doubtful; see the notes after them."], "the_layer_alone": {"room_above_the_roomiest_site_Å": 2.9, "gap_eV": {"r²SCAN+rVV10": 3.69, "HSE06-D3(BJ)": 4.8}, "band_edges_from_the_vacuum_eV": {"r²SCAN+rVV10": {"highest_filled": -6.63, "lowest_empty": -2.94}, "HSE06-D3(BJ)": {"highest_filled": -7.3, "lowest_empty": -2.5}}, "dipole_e_Å": -0.87}, "binding": {"value": {"quantity": "adsorption energy of the whole precursor, which is negative where it binds", "eV": {"r²SCAN+rVV10": -0.61, "HSE06-D3(BJ)": -0.51, "optB88-vdW": -0.63, "rev-vdW-DF2": -0.4}, "agreement": "The slab's 4 methods with dispersion agree on the sign, and span 0.23 eV, or 38% of r²SCAN+rVV10's value."}, "held_by": "hydrogen bonding of its O to the face's H", "shortest_distances_Å": {"its O to the face's H": 2.17}, "height_of_its_Ru_above_the_undisturbed_layer's_highest_heavy_atom_Å": -1.5, "bader_charge_of_the_bound_molecule_e": -0.04}, "reactions": [{"sort": "a reaction in which the face's Si–N bond parts", "equation": "RuO₄ → RuO₄*, with new covalent bonds"}], "not_searched": ["No attack on the inhibitor was searched, since none of the usual sorts suits it and this precursor.", "The clean face's reaction N–H* + RuO₄ → N–RuO₃(OH)* wasn't searched here."], "rates": {"celsius": [150, 250, 350], "gas_pressure_Pa": 10, "log10_collisions_with_a_site_per_second": [4.3, 4.3, 4.2], "the_whole_molecule": {"vibrations": "estimated", "entropy_of_adsorption_J_per_mol_K_at_250_C_and_1_bar": -141, "desorption": {"log10_prefactor_per_second_at_250_C": 15.4, "arrhenius_activation_energy_eV_at_250_C": {"r²SCAN+rVV10": 0.5, "rev-vdW-DF2": 0.28, "optB88-vdW": 0.52, "HSE06-D3(BJ)": 0.39}, "log10_rate_constant_per_second": {"r²SCAN+rVV10": [9.4, 10.6, 11.4], "rev-vdW-DF2": [12.0, 12.7, 13.1], "optB88-vdW": [9.2, 10.4, 11.2], "HSE06-D3(BJ)": [10.7, 11.6, 12.2], "spread": [2.8, 2.3, 1.9]}}, "log10_share_of_sites_taken_if_it_did_not_react": {"r²SCAN+rVV10": [-5.1, -6.3, -7.1], "rev-vdW-DF2": [-7.7, -8.4, -8.9], "optB88-vdW": [-4.9, -6.2, -7.0], "HSE06-D3(BJ)": [-6.4, -7.3, -8.0], "spread": [2.8, 2.2, 1.9]}}, "reactions": [{"equation": "RuO₄ → RuO₄*, with new covalent bonds"}]}, "notes_on_the_results": {"doubts": ["D3's coefficients for Ru switch near these structures, by a step of about 0.12 eV for each such atom, so HSE06-D3(BJ)'s values are less sure."]}}, "run_times": ["annealing of the layer with the learned potential PET-MAD and D3(BJ), 2 runs (117 to 121 atoms): 487 to 750 s each on 16 vCPUs (AMD EPYC).", "search for the precursor's poses on the layer with the learned potential PET-MAD and D3(BJ), 2 runs (122 to 126 atoms): 738 to 799 s each on 16 vCPUs (AMD EPYC, Intel Xeon).", "search for the precursor's reaction in the layer with the learned potential PET-MAD and D3(BJ), 2 runs (122 to 126 atoms): 1,213 to 1,854 s each on 16 vCPUs (AMD EPYC, Intel Xeon).", "r²SCAN+rVV10 relaxation of a molecule in the DFT code, with the learned potential PET-MAD choosing the steps (5 atoms): 20 s on 8 vCPUs (AMD EPYC).", "r²SCAN+rVV10 single point of a molecule in the DFT code, with a search for lower electronic states (5 atoms): 37 s on 8 vCPUs (AMD EPYC).", "r²SCAN+rVV10 relaxation, with the learned potential PET-MAD choosing the steps, 11 runs (117 to 126 atoms): 19 to 132 s each on 16 vCPUs (AMD EPYC, Intel Xeon).", "anneals by molecular dynamics, and relaxations with a learned potential, and not DFT, 2 runs (122 to 126 atoms): 65 to 184 s each on one shared H100.", "r²SCAN+rVV10 single point, with a search for lower electronic states, 6 runs (117 to 126 atoms): 35 to 290 s each on 16 vCPUs (AMD EPYC).", "r²SCAN+rVV10 held relaxation, with the learned potential PET-MAD choosing the steps, 2 runs (122 to 126 atoms): 141 to 491 s each on 16 vCPUs (AMD EPYC, Intel Xeon).", "rev-vdW-DF2 single point, with a search for lower electronic states, 2 runs (117 to 121 atoms): 66 to 72 s each on 16 vCPUs (Intel Xeon).", "optB88-vdW single point, with a search for lower electronic states, 2 runs (117 to 121 atoms): 32 to 59 s each on 16 vCPUs (AMD EPYC, Intel Xeon).", "HSE06-D3(BJ) single point, with a search for lower electronic states, 2 runs (117 to 121 atoms): 15 to 18 s each on one H100.", "rev-vdW-DF2 single point of a molecule in the DFT code, with a search for lower electronic states (5 atoms): 24 s on 8 vCPUs (Intel Xeon).", "optB88-vdW single point of a molecule in the DFT code, with a search for lower electronic states (5 atoms): 24 s on 8 vCPUs (Intel Xeon).", "HSE06-D3(BJ) single point of a molecule in the DFT code, with a search for lower electronic states (5 atoms): 30 s on 8 vCPUs (Intel Xeon).", "rev-vdW-DF2 single points on 2 structures in the DFT code, with a search for lower electronic states, 2 runs (122 to 126 atoms): 159 to 246 s each on 16 vCPUs (Intel Xeon).", "optB88-vdW single points on 2 structures in the DFT code, with a search for lower electronic states, 2 runs (122 to 126 atoms): 132 to 410 s each on 16 vCPUs (AMD EPYC, Intel Xeon).", "HSE06-D3(BJ) single points on 2 structures in the DFT code, with a search for lower electronic states, 2 runs (122 to 126 atoms): 42 to 50 s each on one H100."]}